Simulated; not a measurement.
{"formula": "YZr2Co2", "space_group": "I4/mmm", "property": "optical response and colour of a metal", "method": {"name": "r²SCAN", "program": "dft", "known_error": "In our tests on 21 metals, its reflectance near 633 nm missed the measured one by 4 percentage points in the median, but by 19 to 28 in copper, TiN and AuAl₂, and in an earlier test by 38 in VN."}, "notes": ["The spectrum is that of independent particles, without local fields or spin–orbit coupling. The free electrons' damping isn't calculated, but taken as 0.1 eV. The transitions between bands are smeared by 0.1 eV, and their lifetimes, which would smooth peaks and dips, are left out.", "A reflectance is a flat surface's at normal incidence, and the colour is that of its mirror reflection in daylight. They and ε are means over polarisations. The film is free-standing and has that mean ε, and the sunlight is AM1.5G. The sphere is far smaller than the wavelength, and a value for a range is a mean over photon energy. The dip is the lowest clear local minimum from 390 to 750 nm, and its place is only rough.", "These are the figures of the magnetic order that is given, and can change much with that order. The plasma energy and colour can be far off if the moments are false.", "The lowest plasmon is taken as the first energy at which ε₁ rises through zero with an ε₂ under 2, or under 5 if that zero is sharp. The strongest peak of energy loss can lie far higher. Over 8 eV ε₁ often grazes zero, so the plasmon can be many eV wide, and another zero could have counted. Its energy hasn't been tested against measurement.", "The remaining notes are on the crystal's structure and ground state.", "r²SCAN puts the magnetic metals Cr, Fe and Co too low in energy beside many of their compounds, so one that has been made can seem unstable, most of all where that element is among its competing phases."], "caution": "The crystal's structure or ground state is in some doubt; see the notes after the results.", "values": {"unscreened_plasma_energy_of_free_electrons_eV": 3.31, "least_unscreened_plasma_energy_over_polarisations_eV": 3.15, "polarisation_of_plasmon_and_onset": "none, as they are those of the mean ε", "lowest_plasmon_eV": 14.28, "interband_onset_eV": null, "reflectance_percent": {"450 nm": 55, "550 nm": 55, "633 nm": 51, "650 nm": 51}, "permittivity_at_633_nm": {"ε1": 8.4, "ε2": 22}, "dip_in_reflectance": {"wavelength_nm": 650, "reflectance_percent": 51}, "interband_ε2": {"0.5 eV": 44, "0.75 eV": 34, "1 eV": 28, "1.25 eV": 25, "1.5 eV": 22, "2 eV": 22, "3 eV": 17, "5 eV": 8.5}, "colour_CIELAB": {"L*": 79, "a*": -3, "b*": -1, "C*": 3}, "sunlight_absorbed_by_an_opaque_piece_percent": 45, "daylight_through_a_10_nm_film_percent": 18, "width_of_hyperbolic_range_eV": 0.0, "absorption_of_a_small_sphere_in_water_um2_per_um3": {"400 to 700 nm": 12, "700 to 1350 nm": 4.8}, "mean_interband_ε2_from_800_to_2500_nm": 30}, "structure": {"cell": {"a": 4.409, "c": 10.068}, "sites": [["Y", "2a", 0, 0, 0], ["Zr", "4d", 0, 0.5, 0.25], ["Co", "4e", 0, 0, 0.3912]], "relaxed_in": "r²SCAN", "starting_structure": "a calculated one from the Alexandria database"}, "ground_state": {"method": "r²SCAN", "program": "dft", "energy_above_hull_meV_per_atom": 156, "magnetic_order": "antiferromagnetic", "kind_of_order_is_decided_in_this_method": false}, "notes_on_the_results": {"notes": ["The free electrons' plasma energy is 3.31 eV (3.4 across c and 3.1 along c). The mean ε₁ first rises through zero at 0.79 eV, but with an ε₂ of 35 that is too damped to count as a plasmon. The lowest zero that is sharp, or has little loss, is the plasmon at 14.28 eV.", "The mean ε₂ of the transitions between bands is already over 1 at 0.3 eV, the lowest energy that is looked at, so no onset is given. A clear window, in which it stays under 1 just above the plasmon, is looked for only where the plasmon lies under 5 eV.", "At 633 nm, depending on the polarisation, it reflects 50% across c and 53% along c, a contrast of 3 points.", "The absorption of a small sphere of it in water has no strong, clear peak between 0.5 and 5 eV, but rises to 62 μm² per μm³ by 5 eV. The sphere's plasmon needs ε₁ near −3.5 and a small ε₂.", "From 0.70 eV to 1.44 eV, ε₁ is negative for one polarisation and positive for another, and that is the widest of several such stretches. But to count as hyperbolic it has to be larger in size than ε₂ in both, and no such range is 0.05 eV wide. Within that stretch it comes nearest at 1.24 eV, where ε is 12 + 22i across c and −5.7 + 32i along c.", "The remaining notes are on the crystal's structure and ground state.", "The magnetic order is undecided, since the lowest states are too close to rank with confidence. DFT often gives a metal weak moments that the real one lacks, so this one's may not be real."]}, "run_times": {"this_property": ["r²SCAN single point with independent-particle optics (10 atoms, 486 k-points, 177 bands, k·p interpolation between the k-points, spin-polarised): 82 s on 16 vCPUs (AMD EPYC)."]}}